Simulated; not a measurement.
{"formula": "V4WMo3", "space_group": "Pmmm", "property": "optical response and colour of a metal", "method": {"name": "r²SCAN", "program": "dft", "known_error": "In our tests on 21 metals, its reflectance near 633 nm missed the measured one by 4 percentage points in the median, but by 19 to 28 in copper, TiN and AuAl₂, and in an earlier test by 38 in VN."}, "notes": ["The spectrum is that of independent particles, without local fields or spin–orbit coupling. The free electrons' damping isn't calculated, but taken as 0.1 eV. The transitions between bands are smeared by 0.1 eV, and their lifetimes, which would smooth peaks and dips, are left out.", "A reflectance is a flat surface's at normal incidence, and the colour is that of its mirror reflection in daylight. They and ε are means over polarisations. The film is free-standing and has that mean ε, and the sunlight is AM1.5G. The sphere is far smaller than the wavelength, and a value for a range is a mean over photon energy. The dip is the lowest clear local minimum from 390 to 750 nm, and its place is only rough.", "The lowest plasmon is taken as the first energy at which ε₁ rises through zero with an ε₂ under 2, or under 5 if that zero is sharp. The strongest peak of energy loss can lie far higher. Over 8 eV ε₁ often grazes zero, so the plasmon can be many eV wide, and another zero could have counted. Its energy hasn't been tested against measurement."], "structure": {"cell": {"a": 3.062, "b": 4.326, "c": 8.646}, "sites": [["V", "1a", 0, 0, 0], ["V", "1c", 0, 0, 0.5], ["V", "2r", 0, 0.5, 0.2512], ["W", "1f", 0.5, 0.5, 0], ["Mo", "1h", 0.5, 0.5, 0.5], ["Mo", "2s", 0.5, 0, 0.2494]], "relaxed_in": "r²SCAN", "starting_structure": "a calculated one from the Alexandria database"}, "values": {"unscreened_plasma_energy_of_free_electrons_eV": 7.47, "least_unscreened_plasma_energy_over_polarisations_eV": 7.05, "polarisation_of_plasmon_and_onset": "none, as they are those of the mean ε", "lowest_plasmon_eV": 11.38, "interband_onset_eV": null, "reflectance_percent": {"450 nm": 56, "550 nm": 59, "633 nm": 59, "650 nm": 59}, "permittivity_at_633_nm": {"ε1": -0.46, "ε2": 27}, "dip_in_reflectance": {"wavelength_nm": 410, "reflectance_percent": 54}, "interband_ε2": {"0.5 eV": 55, "0.75 eV": 34, "1 eV": 29, "1.25 eV": 27, "1.5 eV": 28, "2 eV": 26, "3 eV": 22, "5 eV": 18}, "plasmonic_quality_−ε1/ε2_at_633_nm": 0.02, "colour_CIELAB": {"L*": 81, "a*": -2, "b*": 2, "C*": 2}, "sunlight_absorbed_by_an_opaque_piece_percent": 33, "daylight_through_a_10_nm_film_percent": 15, "width_of_hyperbolic_range_eV": 0.0, "absorption_of_a_small_sphere_in_water_um2_per_um3": {"400 to 700 nm": 10, "700 to 1350 nm": 4.2}, "mean_interband_ε2_from_800_to_2500_nm": 32}, "ground_state": {"method": "r²SCAN", "program": "dft", "energy_above_hull_meV_per_atom": 3, "magnetic_order": "none"}, "notes_on_the_results": {"notes": ["The free electrons' plasma energy is 7.47 eV (7.7 along a, 7.6 along b and 7.1 along c). The mean ε₁ first rises through zero at 2.01 eV, but with an ε₂ of 27 that is too damped to count as a plasmon. The lowest zero that is sharp, or has little loss, is the plasmon at 11.38 eV.", "The mean ε₂ of the transitions between bands is already over 1 at 0.3 eV, the lowest energy that is looked at, so no onset is given. A clear window, in which it stays under 1 just above the plasmon, is looked for only where the plasmon lies under 5 eV.", "The absorption of a small sphere of it in water has no strong, clear peak between 0.5 and 5 eV, but rises to 24 μm² per μm³ by 5 eV. The sphere's plasmon needs ε₁ near −3.5 and a small ε₂."]}, "run_times": {"this_property": ["r²SCAN single point with independent-particle optics (8 atoms, 512 k-points, 132 bands, k·p interpolation between the k-points): 2.8 min on 4 vCPUs (AMD EPYC)."]}}